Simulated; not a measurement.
{"subject": "A step of wet etching: the Si–N bond of Si(OH)₃–NHSiH₃, attacked in water by HF, with 4 further water molecules", "context": "The cluster is a free molecule that stands for one site of silicon nitride, with no lattice to hold it. The etchant is met in dilute HF. Clusters and etchants are crossed systematically, so this needn't be a workable etch, and one step's rate isn't a film's etch rate.", "cluster_smiles": "O[Si:1](O)(O)[NH:2][SiH3]", "etchant_smiles": "[FH:3]", "numbered_atoms": "1 is the centre, 2 leaves it, and 3 or an atom like it attacks. Protons on N, O, S and halogens are free to move, so the names are of the starting forms.", "total_charge": 0, "method": {"search": "A learned potential (OrbMol-v2), with a correction for the solvent that we fitted to DFT, searched at random for the complexes, intermediates and saddles, with protons passing directly or by way of the other molecules. It kept only paths on which the named etchant breaks the named bond, though a water may bind the centre too, and which leave the cluster's other bonds whole. So an attack by another of the molecules, on another bond or on a capping group may be faster. Most of that search ran on a quicker network that we taught to copy the potential, which then refined the lowest. All structures are closed shells, so no path by way of radicals, or of the solid's own electrons and holes, was searched.", "structures_and_vibrations": "B3LYP-D4 in PySCF, in a C-PCM continuum of water with SMD's radii (but at least 2 Å for metals), then converged the lowest candidates, followed each saddle downhill to both its ends by relaxations in short steps, and gave the vibrations, by differences of its forces. Its basis is def2-SVP on H to F, and def2-TZVP on heavier atoms without the main groups' f functions, with diffuse functions on N, chalcogens and halogens. Every structure, vibration and energy here is from DFT or beyond. ", "energies": "Final energies are single points by PySCF, in the def2-TZVPD basis with density fitting, in SMD's continuum of water at 25 °C, with SMD18's radii for Br and I and at least 2 Å for each metal. Elements past Kr have def2's scalar-relativistic core potentials, and there is no other relativity, no spin–orbit coupling and no counterpoise correction. The second continuum is C-PCM, with 1.2 times the van der Waals radii (1.32 Å for H, and at least 2.4 Å for metals) and no surface tensions. The values in a vacuum are on the same structures. There most ions with two or more negative charges don't bind their last electrons, which only the basis holds in. CCSD(T) is a composite estimate of its basis limit in a vacuum, with ωB97M-V's solvation energy added: Hartree–Fock in quadruple zeta, MP2's correlation extrapolated from triple and quadruple zeta (both by PySCF), and Psi4's DLPNO-CCSD(T) less its local MP2 in triple zeta, with its normal cut-offs, but for a tight one on pairs and looser ones on triples. The bases are jun-cc-pV(n+d)Z for H, B to F and Al to Cl, cc-pwCVnZ for the d block, and aug-cc-pwCVnZ less its highest diffuse shell for the heavier p block, with core potentials from Cu on. The d block's outer cores and the heavier p block's d shells are correlated, and other cores are frozen. On 14 small reactions of ours, the local approximation was 0.014 eV (0.6% of their mean size) from canonical CCSD(T) on average, and at most 0.04 eV (3%), and bound every complex a little too weakly.", "charges_and_bond_orders": "Charges, Wiberg's bond orders (both in intrinsic atomic orbitals) and frontier levels are ωB97M-V's in SMD. Atoms are numbered by their lines in that point's own structure, and angles are in degrees.", "free_energies": "A free energy adds to each method's energy the zero-point and thermal terms of a rigid rotor and harmonic oscillator, with Grimme's free-rotor entropy for soft modes, at 1 mol/L. Each state is the lowest arrangement that was found for it, with no symmetry number or entropy of conformers, so values are for one bond. Changes of conformer and of hydrogen bonds, the moves of protons away from an intermediate's centre or within the reactants' and products' complexes, and a metal's uptake of water are all taken to be fast.", "barriers_and_rates": "The barrier is the largest rise in free energy along the path, from the separate reactants, their complex, or any intermediate that is reached before that rise's top. B3LYP-D4, with estimated thermal terms, judges which minima off the path are so reached. But where such a minimum seemed deep enough to raise the barrier, and its way in lay within about 30 kJ/mol of that top, ωB97M-V at 25 °C settles it for all methods. Every method's barrier is along the path that is lowest by ωB97M-V, which needn't be its own lowest. Rates are Eyring's, with no tunnelling or recrossing. The continuum is that of pure water at 25 °C at every temperature, which is a rough stand-in for a hot or concentrated bath, and its own entropy is counted in the energy. Bringing molecules together costs a gas's entropy here, so a barrier from the separate reactants probably grows too fast with temperature, by roughly 15 kJ/mol in 100 K, and these rates give no reliable activation energy."}, "known_errors": "These calculations missed their check against measurements, in every method. On 31 measured rates of molecules in water, ωB97M-V's barriers are 13 kJ/mol (17%) off on average, which is over a hundredfold in rate. It orders 49 of 53 clearly different pairs of molecules' rates rightly, but its differences are about as far off as the measured ones are large. Against 19 etch rates of Si, Ge and their compounds, each taken as one site's barrier, it's 27 kJ/mol (30%) off, and orders only 16 of 21 clear pairs rightly, so it doesn't predict selectivities. Its 22 activation energies are 30 kJ/mol (51%) too low on average. No molecule tested an oxidation, fluoride's attack on Si, or any bond of Si or Ge but Si–O, and nothing tested HfO₂, ZrO₂, a low-k film or any III–V compound but AlN. For Si–N bonds, ωB97M-V's barriers are 38 kJ/mol (40%) too low on average against six etch rates of silicon nitride, and they wrongly make it faster than silica in dilute HF. In our own tests, three new searches in place of the one, with an earlier and less thorough way of following them up, moved 102 barriers by 4 kJ/mol (6%) on average, 13 of them by over 10, and by at most 26. Converging and vibrating the structures again in a triple-zeta basis on every atom moved 21 smaller cases' barriers by 1.2 kJ/mol (1.4%) on average, and by at most 4. The forces leave out the grid's response. Adding it, on a finer grid, moved 34 structures' free energies by 0.3 kJ/mol on average (0.4% of a typical barrier), and by at most 3.", "separate_reactants": {"about": "The zero of every level is the cluster alone at 1 mol/L, and the etchant together with its waters at 1 mol/L, each in the continuum.", "cluster": {"centre": "Si2", "centre's_charge": 1.91, "centre's_neighbours": [{"atoms": "Si2–N5", "group": "NH(Si), which leaves", "length_ang": 1.702, "bond_order": 0.78, "charge": -1.22, "hydrogen_bonds_accepted": 0}, {"atoms": "Si2–O1", "group": "OH", "length_ang": 1.643, "bond_order": 0.74, "charge": -0.91, "hydrogen_bonds_accepted": 0, "angle_from_the_leaving_atom": 114}, {"atoms": "Si2–O3", "group": "OH", "length_ang": 1.643, "bond_order": 0.74, "charge": -0.91, "hydrogen_bonds_accepted": 0, "angle_from_the_leaving_atom": 103}, {"atoms": "Si2–O4", "group": "OH", "length_ang": 1.643, "bond_order": 0.74, "charge": -0.91, "hydrogen_bonds_accepted": 0, "angle_from_the_leaving_atom": 115}], "highest_filled_eV": -9.897, "lowest_empty_eV": 0.642}, "etchant_with_its_waters": {"molecules": "HF + 4 H₂O", "highest_filled_eV": -11.544, "imaginary_modes_counted_as_real_per_cm": ["13i"]}}, "mechanism": "associative: the centre takes a new group, and the bond breaks afterwards", "lowest_path_found": [{"point": "the reactants' complex", "molecules": "Si₂H₇NO₃ + HF + 4 H₂O", "free_energy_at_25_C_kJ_per_mol": {"ωB97M-V": 21.3, "PBE0-D3(BJ)": 15.9, "r²SCAN-D4": 11.9, "LC-ωPBE-D3(BJ)": 23.0, "ωB97M-V in C-PCM": 20.3}, "energy_without_thermal_terms_by_ωB97M-V_kJ_per_mol": -41.9, "centre": "Si2", "centre's_charge": 1.9, "centre's_neighbours": [{"atoms": "Si2–N5", "group": "NH(Si), which leaves", "length_ang": 1.704, "bond_order": 0.79, "charge": -1.21, "hydrogen_bonds_accepted": 0}, {"atoms": "Si2–O1", "group": "OH", "length_ang": 1.661, "bond_order": 0.7, "charge": -0.89, "hydrogen_bonds_accepted": 1, "angle_from_the_leaving_atom": 113}, {"atoms": "Si2–O3", "group": "OH", "length_ang": 1.631, "bond_order": 0.77, "charge": -0.93, "hydrogen_bonds_accepted": 0, "angle_from_the_leaving_atom": 104}, {"atoms": "Si2–O4", "group": "OH", "length_ang": 1.637, "bond_order": 0.75, "charge": -0.91, "hydrogen_bonds_accepted": 1, "angle_from_the_leaving_atom": 113}]}, {"point": "saddle 1", "what": "Between the two ends of its descents, Si2–F7 forms.", "unstable_mode_per_cm": "129i", "that_mode_mostly_changes": ["Si2–F7"], "free_energy_at_25_C_kJ_per_mol": {"ωB97M-V": 50.5, "PBE0-D3(BJ)": 55.2, "r²SCAN-D4": 43.8, "LC-ωPBE-D3(BJ)": 56.1, "ωB97M-V in C-PCM": 53.4}, "energy_without_thermal_terms_by_ωB97M-V_kJ_per_mol": -27.3, "centre": "Si2", "centre's_charge": 1.88, "centre's_neighbours": [{"atoms": "Si2–N5", "group": "NH₂(Si), which leaves", "length_ang": 1.873, "bond_order": 0.51, "charge": -0.94, "hydrogen_bonds_accepted": 0}, {"atoms": "Si2–O1", "group": "OH", "length_ang": 1.622, "bond_order": 0.8, "charge": -0.92, "hydrogen_bonds_accepted": 0, "angle_from_the_leaving_atom": 96}, {"atoms": "Si2–O3", "group": "OH", "length_ang": 1.625, "bond_order": 0.78, "charge": -0.92, "hydrogen_bonds_accepted": 0, "angle_from_the_leaving_atom": 96}, {"atoms": "Si2–O4", "group": "OH", "length_ang": 1.622, "bond_order": 0.78, "charge": -0.92, "hydrogen_bonds_accepted": 0, "angle_from_the_leaving_atom": 96}, {"atoms": "Si2–F7", "group": "F", "length_ang": 2.441, "bond_order": 0.16, "charge": -0.65, "hydrogen_bonds_accepted": 3, "angle_from_the_leaving_atom": 180}]}, {"point": "intermediate 1", "what": "an adduct", "molecules": "Si₂H₈NO₃F + 4 H₂O", "free_energy_at_25_C_kJ_per_mol": {"ωB97M-V": -10.0, "PBE0-D3(BJ)": -3.5, "r²SCAN-D4": -11.0, "LC-ωPBE-D3(BJ)": -4.7, "ωB97M-V in C-PCM": -7.5}, "energy_without_thermal_terms_by_ωB97M-V_kJ_per_mol": -90.6, "centre": "Si2", "centre's_charge": 1.9, "centre's_neighbours": [{"atoms": "Si2–N5", "group": "NH₂(Si), which leaves", "length_ang": 1.99, "bond_order": 0.41, "charge": -0.95, "hydrogen_bonds_accepted": 0}, {"atoms": "Si2–O1", "group": "OH", "length_ang": 1.668, "bond_order": 0.72, "charge": -0.92, "hydrogen_bonds_accepted": 0, "angle_from_the_leaving_atom": 86}, {"atoms": "Si2–O3", "group": "OH", "length_ang": 1.659, "bond_order": 0.72, "charge": -0.9, "hydrogen_bonds_accepted": 1, "angle_from_the_leaving_atom": 93}, {"atoms": "Si2–O4", "group": "OH", "length_ang": 1.683, "bond_order": 0.67, "charge": -0.88, "hydrogen_bonds_accepted": 1, "angle_from_the_leaving_atom": 85}, {"atoms": "Si2–F7", "group": "F", "length_ang": 1.701, "bond_order": 0.52, "charge": -0.64, "hydrogen_bonds_accepted": 0, "angle_from_the_leaving_atom": 176}]}, {"point": "saddle 2", "what": "Between the two ends of its descents, Si2–N5 breaks.", "unstable_mode_per_cm": "77i", "that_mode_mostly_changes": ["Si2–N5"], "free_energy_at_25_C_kJ_per_mol": {"ωB97M-V": 0.6, "PBE0-D3(BJ)": 8.9, "r²SCAN-D4": -1.7, "LC-ωPBE-D3(BJ)": 11.6, "ωB97M-V in C-PCM": 1.2}, "energy_without_thermal_terms_by_ωB97M-V_kJ_per_mol": -66.9, "centre": "Si2", "centre's_charge": 1.96, "centre's_neighbours": [{"atoms": "Si2–N5", "group": "NH₂(Si), which leaves", "length_ang": 2.694, "bond_order": 0.11, "charge": -1.0, "hydrogen_bonds_accepted": 0}, {"atoms": "Si2–O1", "group": "OH", "length_ang": 1.624, "bond_order": 0.78, "charge": -0.94, "hydrogen_bonds_accepted": 0, "angle_from_the_leaving_atom": 79}, {"atoms": "Si2–O3", "group": "OH", "length_ang": 1.635, "bond_order": 0.74, "charge": -0.9, "hydrogen_bonds_accepted": 1, "angle_from_the_leaving_atom": 78}, {"atoms": "Si2–O4", "group": "OH", "length_ang": 1.637, "bond_order": 0.75, "charge": -0.91, "hydrogen_bonds_accepted": 0, "angle_from_the_leaving_atom": 76}, {"atoms": "Si2–F7", "group": "F", "length_ang": 1.645, "bond_order": 0.58, "charge": -0.61, "hydrogen_bonds_accepted": 0, "angle_from_the_leaving_atom": 177}]}, {"point": "the products' complex", "molecules": "SiH₃O₃F + SiH₅N + 4 H₂O", "free_energy_at_25_C_kJ_per_mol": {"ωB97M-V": -32.1, "PBE0-D3(BJ)": -35.1, "r²SCAN-D4": -41.1, "LC-ωPBE-D3(BJ)": -26.0, "ωB97M-V in C-PCM": -35.5}, "energy_without_thermal_terms_by_ωB97M-V_kJ_per_mol": -96.9, "centre": "Si2", "centre's_charge": 1.98, "centre's_neighbours": [{"atoms": "Si2–N5", "group": "NH₂(Si), which leaves", "length_ang": 3.672, "bond_order": 0, "charge": -0.99, "hydrogen_bonds_accepted": 1}, {"atoms": "Si2–O1", "group": "OH", "length_ang": 1.619, "bond_order": 0.79, "charge": -0.94, "hydrogen_bonds_accepted": 0}, {"atoms": "Si2–O3", "group": "OH", "length_ang": 1.619, "bond_order": 0.79, "charge": -0.95, "hydrogen_bonds_accepted": 0}, {"atoms": "Si2–O4", "group": "OH", "length_ang": 1.628, "bond_order": 0.76, "charge": -0.92, "hydrogen_bonds_accepted": 1}, {"atoms": "Si2–F7", "group": "F", "length_ang": 1.615, "bond_order": 0.61, "charge": -0.59, "hydrogen_bonds_accepted": 0}]}], "barrier": {"at_25_C_kJ_per_mol": {"ωB97M-V": 50.5, "PBE0-D3(BJ)": 55.2, "ωB97M-V in C-PCM": 53.4}, "range_over_the_methods_kJ_per_mol": 12.3, "that_range_as_percent_of_ωB97M-V's_barrier": 24, "by_ωB97M-V_it_runs": "from the separate reactants to saddle 1", "its_parts_by_ωB97M-V_kJ_per_mol": {"energy_in_a_vacuum": -26.9, "the_continuum": -0.4, "zero_point_energy": 20.4, "thermal_enthalpy": -3.7, "minus_T_times_entropy": 61.1}, "the_same_rise_by_the_structures'_B3LYP-D4_kJ_per_mol": 54.7}, "rates": [{"celsius": 25, "barrier_by_ωB97M-V_kJ_per_mol": 50.5, "log10_of_the_rate_per_second_with_1_mol_per_L_of_etchant": {"ωB97M-V": 3.9, "PBE0-D3(BJ)": 3.1, "r²SCAN-D4": 5.1, "LC-ωPBE-D3(BJ)": 3.0, "ωB97M-V in C-PCM": 3.4}, "log10_of_the_dilute_rate_constant_from_the_separate_reactants_by_ωB97M-V_L_per_mol_s": 3.9}, {"celsius": 80, "barrier_by_ωB97M-V_kJ_per_mol": 61.9, "log10_of_the_rate_per_second_with_1_mol_per_L_of_etchant": {"ωB97M-V": 3.7, "PBE0-D3(BJ)": 3.0, "r²SCAN-D4": 4.7, "LC-ωPBE-D3(BJ)": 2.9, "ωB97M-V in C-PCM": 3.3}}], "net_reaction": {"about": "That bond's reaction with the neutral reagent, between separate molecules in the continuum with no explicit water, each at 1 mol/L but for water, which is pure. Against eight measured equilibria, ωB97M-V's net reactions are 28 kJ/mol (109%) too favourable for the four in which HF replaces a borate's OH, and 6 (47%) off on average for the rest. Against the NBS tables (Wagman et al., J. Phys. Chem. Ref. Data 11, Suppl. 2, 1982), ωB97M-V in SMD hydrates a lone HF 14 kJ/mol (43%) too weakly, and a water 4 kJ/mol (16%) too strongly, which by itself makes the side with HF too high.", "smiles": "F + O[Si](O)(O)N[SiH3] >> N[SiH3] + O[Si](O)(O)F", "free_energy_at_25_C_kJ_per_mol": {"ωB97M-V": -71.6, "PBE0-D3(BJ)": -68.0, "r²SCAN-D4": -76.7, "LC-ωPBE-D3(BJ)": -66.6, "CCSD(T)": -71.5, "ωB97M-V in C-PCM": -73.3}, "energy_without_thermal_terms_by_ωB97M-V_kJ_per_mol": -62.4}, "other_saddles_or_held_points": {"about": "These are the structures' own B3LYP-D4 energies, with no thermal terms, above the reactants' complex. None is on the paths above.", "list": [{"between": ["an adduct", "an adduct"], "is_a_saddle": true, "energy_kJ_per_mol": 21.6, "changing_bonds_ang": ["O–H 1.24", "O–H 1.18"]}, {"between": ["intermediate 1", "an adduct"], "is_a_saddle": true, "energy_kJ_per_mol": 28.3, "changing_bonds_ang": ["N–H 1.36", "O–H 1.18"]}, {"between": ["the reactants' complex", "an adduct"], "is_a_saddle": true, "energy_kJ_per_mol": 40.8, "changing_bonds_ang": ["Si–F 2.34"]}, {"between": ["the reactants' complex", "an adduct"], "is_a_saddle": true, "energy_kJ_per_mol": 59.0, "changing_bonds_ang": ["Si–F 2.05", "F–H 1.37", "O–H 1.45", "O–H 1.05", "O–H 1.06"]}]}, "starts_in_the_search": 8946, "series": ["Si–NHSiH₃, with NH₂ or OH on the centre, in which what changes is the number of OH groups on the centre", "Si–NHSiH₃, with OH or F on the centre, in which what changes is the number of F groups on the centre", "Si(OH)–NHSiH₃, with OH or NHSiH₃ on the centre, in which what changes is the number of NHSiH₃ groups on the centre", "Si(OH)₃ bound to N, in which what changes is the group that leaves", "Si(OH)₃ bound to SiH₃ through a bridge, in which what changes is the bridge", "Si(OH)₃–NHSiH₃ with each etchant"], "structures_ang": {"the separate cluster": ["O 0.000 -0.064 -2.437", "Si -0.489 0.270 -0.905", "O 0.130 1.678 -0.326", "O -2.114 0.338 -1.137", "N 0.019 -0.865 0.258", "Si 0.918 -0.615 1.723", "H 0.947 -0.204 -2.588", "H -0.049 2.507 -0.793", "H -2.675 0.465 -0.358", "H -0.240 -1.836 0.075", "H 2.266 -0.049 1.460", "H 1.068 -1.937 2.377", "H 0.219 0.311 2.650"], "the reactants' complex": ["O -0.419 0.003 1.572", "Si -0.800 -0.769 0.152", "O -1.729 0.169 -0.805", "O 0.658 -1.073 -0.528", "N -1.725 -2.183 0.376", "Si -3.388 -2.480 -0.021", "F -1.173 2.765 -0.931", "O 2.958 -0.685 0.754", "O 1.757 1.670 1.532", "O 1.560 0.611 -2.533", "O 1.186 2.699 -0.903", "H -1.132 0.160 2.209", "H -1.551 1.138 -0.863", "H 1.500 -0.995 0.006", "H -1.233 -2.977 0.787", "H -3.752 -3.800 0.550", "H -4.276 -1.436 0.551", "H -3.629 -2.514 -1.487", "H -0.081 2.759 -0.913", "H 2.725 0.184 1.156", "H 3.133 -1.274 1.503", "H 0.926 1.164 1.700", "H 1.896 2.237 2.305", "H 2.477 0.368 -2.733", "H 1.239 -0.080 -1.909", "H 1.454 2.384 0.001", "H 1.421 1.956 -1.530"], "saddle 1": ["O -0.194 -2.346 0.773", "Si 0.217 -0.777 0.770", "O 1.489 -0.298 -0.120", "O -0.885 0.333 1.200", "N 1.118 -0.801 2.412", "Si 1.357 0.808 3.259", "F -0.964 -0.746 -1.366", "O -0.364 3.093 -2.017", "O -2.288 1.451 -0.798", "O 0.800 0.645 -2.591", "O -1.667 -3.213 -1.341", "H -0.712 -2.746 0.029", "H 1.368 0.042 -1.039", "H -1.435 0.811 0.520", "H 2.031 -1.256 2.272", "H 2.461 0.594 4.216", "H 1.715 1.792 2.223", "H 0.090 1.113 3.943", "H 0.208 3.545 -1.378", "H 1.170 0.303 -3.419", "H 0.144 2.295 -2.292", "H -1.692 2.136 -1.180", "H 0.618 -1.439 3.049", "H -1.970 0.616 -1.216", "H 0.034 0.056 -2.351", "H -1.169 -3.744 -1.981", "H -1.480 -2.266 -1.577"], "intermediate 1": ["O 0.977 1.103 2.684", "Si 0.035 1.068 1.308", "O -1.270 0.046 1.233", "O 0.485 1.891 -0.090", "N 1.289 -0.339 0.670", "Si 2.909 0.223 0.110", "F -0.943 2.357 1.831", "O -0.772 0.720 -2.351", "O -1.178 -2.590 0.549", "O -3.083 0.660 -0.779", "O 0.124 -1.746 -1.691", "H 0.700 1.765 3.334", "H -1.171 -0.917 1.027", "H 0.148 2.798 -0.140", "H 1.393 -1.029 1.422", "H 3.864 -0.884 0.350", "H 3.316 1.416 0.874", "H 2.805 0.500 -1.335", "H -2.083 -2.898 0.393", "H -1.667 0.692 -1.939", "H -0.205 -0.884 -2.061", "H -0.234 1.182 -1.673", "H -0.788 -2.460 -0.347", "H -3.671 -0.102 -0.889", "H -2.525 0.440 0.003", "H 0.677 -2.151 -2.375", "H 0.867 -0.863 -0.119"], "saddle 2": ["O -1.494 -0.789 -1.207", "Si -1.510 0.512 -0.235", "O -0.132 0.842 0.581", "O -2.304 1.793 -0.874", "N 0.109 1.371 -2.209", "Si 1.014 2.809 -1.841", "F -2.513 0.066 0.990", "O 0.154 -0.195 3.023", "O 2.078 -0.643 -0.184", "O 1.081 -2.390 1.639", "O -1.036 -3.114 0.042", "H -1.352 -1.670 -0.758", "H 2.895 -0.170 0.031", "H -3.157 2.003 -0.462", "H -0.595 1.457 -2.944", "H 1.639 3.453 -3.031", "H 2.095 2.444 -0.897", "H 0.108 3.805 -1.222", "H -0.678 -0.384 3.485", "H -0.103 0.536 1.533", "H 0.469 -1.068 2.687", "H 1.701 -3.054 1.977", "H 1.353 -0.007 0.016", "H 0.667 0.538 -2.403", "H 1.591 -1.837 0.991", "H -1.784 -3.376 0.601", "H -0.294 -2.934 0.670"], "the products' complex": ["O 1.472 0.294 2.803", "Si 1.495 0.763 1.254", "O 0.472 1.963 0.889", "O 1.321 -0.516 0.262", "N 0.570 0.103 -2.238", "Si 1.731 1.145 -3.030", "F 2.973 1.388 1.076", "O -1.658 1.481 -0.616", "O -2.791 -0.893 0.050", "O -0.638 -2.292 1.019", "O -0.568 -1.259 3.568", "H 0.699 -0.244 3.134", "H -0.347 1.784 0.342", "H 1.070 -0.323 -0.711", "H 0.355 -0.765 -2.734", "H 2.017 2.266 -2.103", "H 2.959 0.350 -3.269", "H 1.260 1.703 -4.325", "H -2.337 2.170 -0.572", "H -2.116 0.634 -0.369", "H -0.317 0.559 -1.994", "H -2.051 -1.471 0.356", "H -3.155 -1.340 -0.730", "H -0.459 -3.220 0.804", "H 0.139 -1.775 0.695", "H -0.705 -1.732 2.713", "H -1.391 -0.771 3.724"]}, "run_times": ["search by a learned potential (OrbMol-v2) plus a model of solvation (27 atoms): 833 s on 32 vCPUs (AMD EPYC).", "convergence of saddles, with the descents to their ends, by B3LYP-D4 in C-PCM water, in PySCF, 6 runs (27 atoms): 547 to 1,148 s each on 8 vCPUs (AMD EPYC, Intel Xeon).", "relaxation of the lowest candidates by B3LYP-D4 in C-PCM water, in PySCF, 3 runs (27 atoms): 370 to 2,053 s each on 8 vCPUs (AMD EPYC, Intel Xeon).", "vibrations by B3LYP-D4 in C-PCM water, in PySCF, 5 runs (27 atoms): 733 to 1,134 s each on 16 vCPUs (AMD EPYC, Intel Xeon).", "def2-TZVPD single points in PySCF, in four functionals in SMD water, and in ωB97M-V also in C-PCM and a vacuum, 13 runs (2 to 27 atoms): 11 to 943 s each on 4 vCPUs (AMD EPYC).", "search by a learned potential (OrbMol-v2) plus a model of solvation, 2 runs (13 to 14 atoms): 157 to 386 s each on 16 vCPUs (AMD EPYC).", "relaxation of the lowest candidates by B3LYP-D4 in C-PCM water, in PySCF, 5 runs (2 to 14 atoms): 12 to 172 s each on 4 vCPUs (AMD EPYC).", "vibrations by B3LYP-D4 in C-PCM water, in PySCF, 5 runs (2 to 14 atoms): 7 to 272 s each on 4 vCPUs (AMD EPYC).", "search by a learned potential (OrbMol-v2) plus a model of solvation, 3 runs (2 to 8 atoms): 11 to 142 s each on 4 vCPUs (AMD EPYC)."]}